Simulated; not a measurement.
{"formula": "Sc2Ni9Al", "space_group": "P4/mmm", "property": "Bader charges", "method": {"name": "r²SCAN, with Bader's analysis of the density", "program": "our DFT code", "known_error": "In our tests on over 100 crystals, our DFT code's and VASP's mean charges of an element differed by 0.01 e in the median, and by about 0.3 e at most, in perchlorates, where our DFT code's match a calculation with all the electrons."}, "notes": ["Sites are numbered by element in the order of the structure's list, and are given only where an element's atoms differ by 0.05 e or more.", "A Bader charge is not an oxidation state: in a salt it's usually smaller, and in an alloy it also counts how the atoms share the space.", "Our own script averages the atoms' charges, and gives any maximum of the density on a bond between two like atoms of a non-metal or metalloid to those atoms.", "Electrons between the atoms, as in an electride, count as an atom's unless the density has a maximum there."], "caution": "The crystal's structure or ground state is in some doubt; see the notes after the results.", "values": {"mean_charges_e": {"Sc": 1.5, "Ni": -0.56, "Al": 2.0}, "charges_of_unlike_sites_e": {"Ni1": -0.5, "Ni2": -0.5, "Ni3": -0.51, "Ni4": -0.62}, "mean_basin_volumes_Å3": {"Sc": 9.2, "Ni": 13.3, "Al": 5.2}}, "structure": {"cell": {"a": 3.64, "c": 10.784}, "sites": [["Sc", "2g", 0, 0, 0.3283], ["Ni", "1c", 0.5, 0.5, 0], ["Ni", "2e", 0, 0.5, 0.5], ["Ni", "2h", 0.5, 0.5, 0.3274], ["Ni", "4i", 0, 0.5, 0.1546], ["Al", "1a", 0, 0, 0]], "relaxed_in": "r²SCAN", "starting_structure": "a calculated one from the Alexandria database"}, "ground_state": {"method": "r²SCAN", "program": "our DFT code", "energy_above_hull_meV_per_atom": 25, "magnetic_order": "ferromagnetic"}, "notes_on_the_results": {"notes": ["The remaining notes are on the crystal's structure and ground state.", "DFT often gives a metal weak moments that the real one lacks, so this one's may not be real."]}, "run_times": {"this_property": ["Our DFT code, r²SCAN single point with Bader charges (12 atoms, 588 k-points, spin-polarised): 47 s on 16 vCPUs (AMD EPYC)."]}}